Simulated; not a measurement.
{"formula": "FeRu2(CO)6Cl6·8H2O", "space_group": "P-1", "property": "orbital make-up of the electronic states", "method": {"name": "r²SCAN+U+rVV10 (U = 2.5 eV on Fe), with Löwdin's projections of the states", "program": "our DFT code", "known_error": "In our tests on eleven compounds of Cr to Ni, VASP's U, which acts on other orbitals than our DFT code's, gave the d states 1 to 9 points more of the valence edge, in one made the lowest empty state another band's, and moved the d states' centre up by up to 0.4 eV and the anion's p down by up to 0.6 in the five where those were compared, while another choice of orbitals often changes a share by 10 to 60% of itself."}, "notes": ["Our DFT code projects the states on free atoms' orbitals, made orthogonal by Löwdin's method, and our own script averages over energy, so counts and shares are approximate.", "A shell's centre is the mean energy of the middle 80% of its filled states, over all its element's atoms, and its marks are the means around their 10% and 90% points. Its count includes its share of the bonds, so a formally empty shell has one too.", "What a shell has below the lowest energy that is counted, as in the 2s bands of N, O and F, is left out, so its count can be short.", "Energies are from the valence-band top, and states are counted down to −12 eV. A shell may have gaps between its marks, so its centre is a mean and needn't be a level. Weight in a distant band can pull a mark far out, and the centre too.", "The U lowers the filled states of the shell that it acts on and raises the empty ones, so these figures depend on its size.", "The shares of the highest filled and the lowest empty state are means over any states that are degenerate with them. Those within 0.3 eV can differ, since a flatter band nearby can outweigh that state.", "The rest of the states lies in shells that aren't named, such as most elements' outer s, or in no orbital, as between the atoms. Most metals' empty p shells aren't projected on, so their neighbours' counts and shares take in part of that weight.", "The remaining notes are on the crystal's structure and ground state.", "In our tests on oxides, the gap in r²SCAN with a U missed measured ones by 0.5 eV on average, and was about as often too wide as too narrow.", "r²SCAN+U+rVV10 can choose the wrong magnetic order, or give one to a crystal that really has none."], "caution": "The crystal's structure or ground state is in some doubt; see the notes after the results.", "structure": {"cell": {"a": 6.123, "b": 7.074, "c": 14.734, "alpha": 90.68, "beta": 99.04, "gamma": 115.61}, "sites": [["Fe", "1a", 0, 0, 0], ["Ru", "2i", 0.25, 0.3838, 0.6709], ["H", "2i", 0.046, 0.0345, 0.185], ["H", "2i", 0.0936, 0.5039, 0.1295], ["H", "2i", 0.236, 0.7475, 0.025], ["H", "2i", 0.283, 0.404, 0.0262], ["H", "2i", 0.3329, 0.8702, 0.939], ["H", "2i", 0.3127, 0.1696, 0.1682], ["H", "2i", 0.2726, 0.3528, 0.922], ["H", "2i", 0.3728, 0.6531, 0.1501], ["C", "2i", 0.0949, 0.7829, 0.3411], ["C", "2i", 0.2139, 0.5959, 0.6037], ["C", "2i", 0.2635, 0.2409, 0.5656], ["O", "2i", 0.1594, 0.0476, 0.1432], ["O", "2i", 0.1917, 0.7224, 0.5616], ["O", "2i", 0.2362, 0.5721, 0.0998], ["O", "2i", 0.2256, 0.8522, 0.9828], ["O", "2i", 0.2777, 0.2962, 0.9818], ["O", "2i", 0.2791, 0.1557, 0.5028], ["O", "2i", 0.2991, 0.8927, 0.351], ["Cl", "2i", 0.2728, 0.5747, 0.8145], ["Cl", "2i", 0.3015, 0.1138, 0.7621], ["Cl", "2i", 0.307, 0.4201, 0.3123]], "relaxed_in": "r²SCAN+U+rVV10 (U = 2.5 eV on Fe)", "starting_structure": "a measured one from the Crystallography Open Database"}, "values": {"filled_shells": {"Fe 3d": {"electrons_per_atom": 6.2, "centre_eV": -3.01, "lower_mark_eV": -6.3, "upper_mark_eV": -0.1}, "Ru 4d": {"electrons_per_atom": 6.8, "centre_eV": -4.4, "lower_mark_eV": -8.5, "upper_mark_eV": -1.9}, "H 1s": {"electrons_per_atom": 0.4, "centre_eV": -8.7, "lower_mark_eV": -9.5, "upper_mark_eV": -5.4}, "C 2p": {"electrons_per_atom": 2.0, "centre_eV": -7.53, "lower_mark_eV": -9.0, "upper_mark_eV": -5.9}, "O 2p": {"electrons_per_atom": 4.7, "centre_eV": -6.52, "lower_mark_eV": -9.6, "upper_mark_eV": -3.2}, "Cl 3p": {"electrons_per_atom": 5.5, "centre_eV": -2.97, "lower_mark_eV": -4.3, "upper_mark_eV": -1.8}}, "shares_within_0.3_eV_of_the_valence_band_top_percent": {"Fe 3d": 97, "H 1s": 1, "O 2p": 1, "the rest": 1}, "shares_within_0.3_eV_of_the_conduction_band_bottom_percent": {"Ru 4d": 28, "C 2p": 26, "Cl 3p": 16, "O 2p": 12, "H 1s": 1, "the rest": 18}, "shares_of_the_highest_filled_state_percent": {"Fe 3d": 97, "H 1s": 1, "O 2p": 1, "the rest": 1}, "shares_of_the_lowest_empty_state_percent": {"Ru 4d": 28, "C 2p": 25, "Cl 3p": 15, "O 2p": 11, "H 1s": 1, "the rest": 20}, "other_spins_edge_below_the_valence_band_top_eV": 1.16, "other_spins_edge_above_the_conduction_band_bottom_eV": 0.0, "top_and_bottom_have_opposite_spins": false}, "ground_state": {"method": "r²SCAN+U+rVV10", "program": "our DFT code", "energy_above_hull_meV_per_atom": 20, "magnetic_order": "ferromagnetic", "kind_of_order_is_decided_in_this_method": false}, "notes_on_the_results": {"notes": ["The remaining notes are on the crystal's structure and ground state.", "The magnetic order is undecided, since the lowest states are too close to rank with confidence.", "The electrons with a U may settle in several states, and this is the lowest that a search found in this cell."]}, "run_times": {"this_property": ["Our DFT code, r²SCAN+U+rVV10 single point with density of states (45 atoms, 60 k-points, 360-point k-mesh for the density of states, spin-polarised): 4.5 min on 16 vCPUs (Intel Xeon)."]}}